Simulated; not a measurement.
{"formula": "Sr3P2", "space_group": "I-42d", "property": "band gap", "method": {"name": "HSE06, without phonons or spin–orbit coupling, but for the values that name the coupling", "program": "dft", "known_error": "In our tests on 27 semiconductors to which it gave under 1 eV, HSE06 missed the measured gap by 0.2 eV on average."}, "notes": ["Whether the gap is direct is left open, since the calculated cell is nearly 3 copies of a smaller one, whose bands it folds together."], "structure": {"cell": {"a": 9.299, "c": 27.779}, "sites": [["Sr", "16e", 0.0616, 0.1889, 0.065], ["Sr", "16e", 0.0688, 0.1913, 0.3902], ["Sr", "16e", 0.0818, 0.1624, 0.7313], ["P", "8c", 0, 0, 0.1633], ["P", "8d", 0.379, 0.25, 0.125], ["P", "16e", 0.1469, 0.2393, 0.2875]], "relaxed_in": "r²SCAN+rVV10", "starting_structure": "a calculated one from the Materials Project"}, "values": {"band_gap_eV": 0.62, "gap_type": null, "least_direct_gap_eV": null, "band_gap_with_spin_orbit_eV": 0.6}, "ground_state": {"method": "r²SCAN+rVV10", "program": "dft", "energy_above_hull_meV_per_atom": 0, "band_gap_eV": 0.3, "magnetic_order": "none"}, "notes_on_the_results": {"notes": ["The gap with spin–orbit coupling is HSE06's, less the 0.02 eV that the coupling takes from the gap in r²SCAN on this structure.", "The remaining notes are on the crystal's structure and ground state.", "An estimate puts this formula's other structure higher. It rests on a stored DFT result in the DFT code's r²SCAN, shifted by a fit to the scale of the DFT code's r²SCAN+rVV10. Only the shift depends on a structure that a learned potential relaxed."]}, "run_times": {"this_property": ["HSE06 single point with band energies (40 atoms, 9 k-points, bands at 4 k-points): 60 s on 32 vCPUs (AMD EPYC).", "r²SCAN single point, 2 runs (40 atoms): 16 s (9 k-points) and 2.0 min (32 k-points) on 4 vCPUs.", "r²SCAN single point with band energies (40 atoms, 32 k-points, bands at 29 k-points): 32 s on 16 vCPUs (AMD EPYC).", "r²SCAN single point with band energies (40 atoms, 32 k-points, bands at 7 k-points): 4 s on one H100 GPU.", "r²SCAN+SOC single point with band energies (40 atoms, 16 k-points, with a search for the band edges over many further k-points): 4.8 min on 16 vCPUs (AMD EPYC).", "Together these used 2.1 vCPU-hours and 4 s of an H100.", "Of these, the runs added for a study of the band edges with spin–orbit coupling (methods run: r²SCAN, r²SCAN+SOC) used 94 vCPU-minutes and 4 s of an H100.", "A calculation may also rest on runs that weren't added for it."]}}